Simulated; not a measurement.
{"formula": "Cs2Sc2TiSe6", "space_group": "C2/m", "property": "electric field gradients and quadrupole couplings", "method": {"name": "r²SCAN+rVV10", "program": "dft", "known_error": "In our tests on 74 crystals, 83 quadrupole couplings of various elements lay typically 10% from the measured ones, and within 25% four times in five, though small ones can be far off."}, "notes": ["The gradients are for atoms at rest. Vzz is the tensor's principal value of largest size. A coupling is the size of eQVzz/h, for the isotope's tabulated quadrupole moment Q (Stone, IAEA, INDC(NDS)-0833, 2021). A site's number counts its element's sites in the structure's order."], "caution": "The crystal's structure or ground state is in some doubt; see the notes after the results.", "structure": {"cell": {"a": 6.664, "b": 11.524, "c": 8.741, "beta": 105.43}, "sites": [["Cs", "4g", 0, 0.1691, 0], ["Sc", "4h", 0, 0.3324, 0.5], ["Ti", "2c", 0, 0, 0.5], ["Se", "4i", 0.2613, 0, 0.3255], ["Se", "8j", 0.2228, 0.1585, 0.676]], "relaxed_in": "r²SCAN+rVV10", "starting_structure": "a calculated one from the Alexandria database"}, "values": {"sites": {"Cs": {"Vzz_1e21_V_per_m2": -14.4, "asymmetry": 0.07, "isotope": "133Cs", "quadrupole_coupling_size_MHz": 1.19, "highest_NQR_line_MHz": 0.255}, "Sc": {"Vzz_1e21_V_per_m2": -0.184, "asymmetry": 0.5, "Vzz_axis": "at 56° to its shortest bond (to Se)", "isotope": "45Sc", "quadrupole_coupling_size_MHz": 0.977, "highest_NQR_line_MHz": 0.204}, "Ti": {"Vzz_1e21_V_per_m2": -0.64, "asymmetry": 0.17, "isotope": "49Ti", "quadrupole_coupling_size_MHz": 3.84, "highest_NQR_line_MHz": 0.821}, "Se1": {"Vzz_1e21_V_per_m2": 5.47, "asymmetry": 0.33}, "Se2": {"Vzz_1e21_V_per_m2": 4.46, "asymmetry": 0.29}}}, "ground_state": {"method": "r²SCAN+rVV10", "program": "dft", "energy_above_hull_meV_per_atom": 24, "magnetic_order": "none"}, "notes_on_the_results": {"notes": ["The remaining notes are on the crystal's structure and ground state.", "At its size, the gap in r²SCAN+rVV10 is typically 20 to 40% too narrow, by our tests, and can be under half the real one."]}, "run_times": {"this_property": ["r²SCAN+rVV10 single point with electric field gradients (11 atoms, 135 k-points): 16 s on 16 vCPUs (Intel Xeon)."]}}